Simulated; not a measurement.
{"material": "GaN with La on 33.3% of the cation sites, stress-free", "wanted": "its permittivity, stiffness and piezoelectric constants", "series": ["GaN with 16 X on cation sites, in a cell of 48 formula units, stress-free: the element X changes", "GaN with n La on cation sites, in a cell of 48 formula units, stress-free: the number n changes"], "method": "Plane-wave PAW DFT in our DFT code, at 0 K, in a neutral periodic cell of 48 formula units, Ga32La16N48, with a smooth cutoff centred at 570 eV (510 in HSE06). Structures were searched with the learned potential PET-MAD, and relaxed on the forces of r²SCAN+rVV10. The cations are in one fixed quasi-random arrangement. The cell's a and c are relaxed, and it keeps its hexagonal shape. Values in r²SCAN, PBEsol, LDA and HSE06 are each relaxed again in that functional, on its own lattice. Gaps are between the last filled and the first empty level on four k-points that include Γ, after a search for lower electronic states. Optical permittivities and Born charges are by perturbation theory, on k-points that our DFT code refines. The ions' harmonic response, the stiffness and the Berry phases are by finite differences on a shifted 2×2×2 k-mesh, and in HSE06 on those four points.", "definitions": "Permittivities are relative and at fixed strain, stiffnesses are at fixed field, and piezoelectric constants are the proper ones. All are those of one domain, with no part from moving walls, hopping defects or a change of phase. Axis 3 is c, from a cation to the anion that it bonds along c, and the tensors are averaged about it. d33f = e33/C33 and e31f = e31 − e33·C13/C33 are a clamped film's, kt² = e33²/(e33² + ε₀·ε33·C33), and the sound speed is the longitudinal one at open circuit. The effective polar frequency is that at which one vibration with all the Born charges' strength would give the ions' part of the permittivity. The shifts are means along axis 3, for a field or a strain along it, and linearity is tested only there. Coordinations are Hoppe's effective ones.", "known_errors": ["Mean errors of r²SCAN+rVV10 against measurements at room temperature, with marks that were set beforehand: undoped wurtzites' stiffness, 5% on 15 values (mark 10%); undoped wurtzites' piezoelectric constants, 17% on 6 values (mark 20%); undoped wurtzites' static permittivity, 8% on 5 values (mark 15%); d33 in wurtzite alloys other than AlScN, 57% on 4 values (mark 30%), which misses; their gain in d33, 37% on 6 changes with doping (mark 50%); wurtzites' optical permittivity, 12% on 11 values (mark 10%) and 37% on 5 changes with doping (mark 50%), which misses.", "For GaN alone, the sizes were off by these amounts: static permittivity +0 to +1% (2 values); stiffness −2 to +5% (5 values); optical permittivity +1% (1 value).", "Most alloys' measured values are films' or resonators', and laboratories differ by up to about half, so that error may not all be the method's. Strained films, GaN's piezoelectric constants and hosts other than AlN, GaN and ZnO weren't checked against measurements.", "Against denser k-meshes, in three alloys, the semilocal permittivities, stiffnesses and e33 moved by 0.2% at most, and the shears' e by under 2%.", "In 8 polar cells VASP, along our DFT code's patterns of shifts, differed on average by 12.6% in the ions' part of ε33, 1.2% in e33 and 0.3% in C33.", "In 12 nitride alloys, the standard deviation between two or three quasi-random arrangements was 0 to 8% in e33, 1 to 12% in d33f and 0 to 5% in ε33."], "phases": {"wurtzite": {"static_permittivity_33": {"r²SCAN+rVV10": 19.72, "r²SCAN": 20.06, "PBEsol": 20.97, "LDA": 20.68, "HSE06": 19.13}, "static_permittivity_11": {"r²SCAN+rVV10": 17.58, "r²SCAN": 17.29, "PBEsol": 18.52, "LDA": 18.7, "HSE06": 15.66}, "optical_permittivity_33": {"r²SCAN+rVV10": 6.86, "r²SCAN": 6.81, "PBEsol": 7.57, "LDA": 7.49, "HSE06": 6.21}, "optical_permittivity_11": {"r²SCAN+rVV10": 6.88, "r²SCAN": 6.83, "PBEsol": 7.6, "LDA": 7.54, "HSE06": 6.22}, "e33_C_per_m2": {"r²SCAN+rVV10": 1.05, "r²SCAN": 0.95, "PBEsol": 1.14, "LDA": 1.15, "HSE06": 0.98}, "e31_C_per_m2": {"r²SCAN+rVV10": -1.02, "r²SCAN": -0.95, "PBEsol": -1.12, "LDA": -1.25, "HSE06": -0.92}, "e15_C_per_m2": {"r²SCAN+rVV10": -0.76, "r²SCAN": -0.68, "PBEsol": -0.76, "LDA": -0.85, "HSE06": -0.6}, "d33_pm_per_V": {"r²SCAN+rVV10": 13.3, "r²SCAN": 11.8, "PBEsol": 16.8, "LDA": 16.7, "HSE06": 11.2}, "d31_pm_per_V": {"r²SCAN+rVV10": -8.6, "r²SCAN": -7.7, "PBEsol": -11.1, "LDA": -11.5, "HSE06": -7.1}, "d15_pm_per_V": {"r²SCAN+rVV10": -22.5, "r²SCAN": -18.9, "PBEsol": -23.6, "LDA": -25.4, "HSE06": -14.9}, "d33f_pm_per_V": {"r²SCAN+rVV10": 4.95, "r²SCAN": 4.57, "PBEsol": 5.7, "LDA": 5.36, "HSE06": 4.56}, "e31f_C_per_m2": {"r²SCAN+rVV10": -1.52, "r²SCAN": -1.4, "PBEsol": -1.69, "LDA": -1.82, "HSE06": -1.38}, "thickness_coupling_kt2_percent": {"r²SCAN+rVV10": 2.9, "r²SCAN": 2.4, "PBEsol": 3.4, "LDA": 3.3, "HSE06": 2.6}, "C33_GPa": {"r²SCAN+rVV10": 211, "r²SCAN": 209, "PBEsol": 200, "LDA": 215, "HSE06": 215}, "C11_GPa": {"r²SCAN+rVV10": 174, "r²SCAN": 176, "PBEsol": 160, "LDA": 165, "HSE06": 184}, "C12_GPa": {"r²SCAN+rVV10": 101, "r²SCAN": 100, "PBEsol": 92, "LDA": 95, "HSE06": 100}, "C13_GPa": {"r²SCAN+rVV10": 102, "r²SCAN": 99, "PBEsol": 100, "LDA": 105, "HSE06": 99}, "C44_GPa": {"r²SCAN+rVV10": 34, "r²SCAN": 36, "PBEsol": 32, "LDA": 33, "HSE06": 40}, "sound_speed_along_c_km_per_s": {"r²SCAN+rVV10": 5.88, "r²SCAN": 5.86, "PBEsol": 5.72, "LDA": 5.85, "HSE06": 5.95}, "gap_eV": {"r²SCAN+rVV10": 1.5, "r²SCAN": 1.51, "PBEsol": 1.12, "LDA": 1.2, "HSE06": 2.28}, "lattice_constants_A": {"r²SCAN+rVV10": [3.431, 5.52], "r²SCAN": [3.445, 5.532], "PBEsol": [3.431, 5.507], "LDA": [3.394, 5.466], "HSE06": [3.449, 5.514]}, "what_explains_them_in_r²SCAN+rVV10": {"c_over_a": 1.609, "mean_u": 0.3803, "least_and_most_buckling_of_a_column_A": [0.26, 0.89], "volume_per_cation_site_A3": 28.14, "density_g_per_cm3": 6.301, "by_element": {"Ga": {"coordination": 3.9, "bond_A": 1.981, "bader_charge_e": 1.59, "born_charge_11_33_e": [2.72, 2.81], "shift_against_N_pm_per_MV_per_cm": 0.44, "shift_against_N_pm_per_percent_of_strain": 0.57}, "La": {"coordination": 4.0, "bond_A": 2.376, "bader_charge_e": 1.83, "born_charge_11_33_e": [3.9, 4.02], "shift_against_N_pm_per_MV_per_cm": 0.9, "shift_against_N_pm_per_percent_of_strain": 2.02}, "N": {"coordination": 3.2, "bond_A": 2.018, "bader_charge_e": -1.67, "born_charge_11_33_e": [-3.12, -3.21]}}, "largest_shear_stress_that_the_held_shape_leaves_GPa": 0.8, "effective_polar_frequency_11_33_per_cm": [364, 342], "ions'_part_of_the_permittivity_33": {"linear": 12.86, "between fields of ±1 MV/cm": 12.89}, "with_the_ions_clamped": {"e33_C_per_m2": -1.01, "C33_GPa": 308}, "ions'_part_of_e33_C_per_m2": {"linear": 2.06, "between strains of ±0.5%": 2.06}}}}, "changes": {"from": "GaN, stress-free", "the wurtzite phase's static permittivity along c": {"r²SCAN+rVV10": 9.18, "r²SCAN": 9.43, "PBEsol": 9.78, "LDA": 9.98, "HSE06": 8.85, "methods_agree_on_the_sign": "yes"}, "the wurtzite phase's e33, in C/m²": {"r²SCAN+rVV10": 0.26, "r²SCAN": 0.22, "PBEsol": 0.39, "LDA": 0.34, "HSE06": 0.21, "methods_agree_on_the_sign": "yes"}, "the wurtzite phase's d33 with its plane clamped, in pm/V": {"r²SCAN+rVV10": 2.99, "r²SCAN": 2.75, "PBEsol": 3.74, "LDA": 3.38, "HSE06": 2.64, "methods_agree_on_the_sign": "yes"}, "the wurtzite phase's thickness coupling kt², in %": {"r²SCAN+rVV10": 1.3, "r²SCAN": 1.0, "PBEsol": 1.9, "LDA": 1.6, "HSE06": 1.0, "methods_agree_on_the_sign": "yes"}, "the wurtzite phase's C33, in GPa": {"r²SCAN+rVV10": -193, "r²SCAN": -190, "PBEsol": -182, "LDA": -194, "HSE06": -186, "methods_agree_on_the_sign": "yes"}}, "r²SCAN+rVV10_structure_of_the_wurtzite_phase": {"cell_A": [[10.294, 0.0, 0.0], [0.0, 11.886, 0.0], [0.0, 0.0, 11.04]], "fractional_positions": {"Ga": "0.9983 0.0239 0.9881; 0.1685 0.2424 0.9952; 0.9976 0.1531 0.2366; 0.9957 0.0182 0.4996; 0.1400 0.2609 0.4990; 0.9871 0.1723 0.7438; 0.1577 0.4116 0.7517; 0.9963 0.6766 0.2767; 0.1605 0.9336 0.2688; 0.9859 0.4989 0.5212; 0.9850 0.6701 0.7511; 0.1538 0.9179 0.7547; 0.3307 0.1696 0.2631; 0.5097 0.4042 0.2570; 0.5243 0.2500 0.4763; 0.3273 0.4958 0.0143; 0.4932 0.7423 0.9929; 0.5294 0.9204 0.2593; 0.5231 0.7486 0.5058; 0.5133 0.9027 0.7384; 0.8239 0.2454 0.9746; 0.6808 0.1520 0.2624; 0.6901 0.9913 0.4969; 0.8349 0.2484 0.5060; 0.6735 0.1551 0.7236; 0.8299 0.4130 0.7379; 0.6412 0.5010 0.9885; 0.8523 0.9217 0.2621; 0.6863 0.5038 0.5092; 0.8321 0.7513 0.5144; 0.6745 0.6683 0.7379; 0.8451 0.9254 0.7377", "La": "0.1479 0.4013 0.2418; 0.9760 0.4862 0.9802; 0.1157 0.7683 0.0222; 0.1574 0.7682 0.5030; 0.3379 0.9901 0.0162; 0.5119 0.2652 0.0242; 0.3641 0.0145 0.4840; 0.3160 0.1566 0.7365; 0.5239 0.3964 0.7467; 0.3541 0.6757 0.2385; 0.3381 0.4803 0.4915; 0.3415 0.6681 0.7667; 0.6711 0.0088 0.9950; 0.8199 0.3994 0.2624; 0.7926 0.7652 0.9899; 0.6897 0.6661 0.2559", "N": "0.0049 0.9992 0.1804; 0.1667 0.2110 0.1722; 0.9884 0.1749 0.4261; 0.1261 0.4174 0.4506; 0.0014 0.0125 0.6805; 0.1282 0.2616 0.6777; 0.9970 0.1821 0.9269; 0.1823 0.4021 0.9452; 0.9764 0.5348 0.1927; 0.1560 0.7682 0.2491; 0.9715 0.6538 0.4540; 0.1519 0.9586 0.4378; 0.9945 0.5007 0.7088; 0.1403 0.7570 0.7256; 0.9635 0.6656 0.9222; 0.1467 0.9466 0.9270; 0.3492 0.0010 0.2414; 0.5109 0.2346 0.2372; 0.3213 0.2195 0.4341; 0.5517 0.4092 0.4306; 0.3318 0.9570 0.6945; 0.5155 0.2142 0.6484; 0.3298 0.1725 0.9451; 0.4775 0.4379 0.9441; 0.3497 0.4708 0.1999; 0.5334 0.7848 0.1594; 0.3597 0.6792 0.4601; 0.5485 0.8980 0.4321; 0.3166 0.4786 0.6998; 0.5307 0.7526 0.6776; 0.3209 0.6638 0.9976; 0.5120 0.8857 0.9119; 0.6873 0.9986 0.2140; 0.8316 0.2190 0.1602; 0.6855 0.1578 0.4391; 0.8357 0.4115 0.4745; 0.6769 0.9934 0.6794; 0.8291 0.2477 0.6827; 0.6704 0.1774 0.8980; 0.7796 0.4002 0.9156; 0.6436 0.4833 0.1639; 0.8691 0.7724 0.1974; 0.6798 0.6635 0.4632; 0.8514 0.9154 0.4461; 0.6923 0.5144 0.6815; 0.8340 0.7592 0.6945; 0.6262 0.6479 0.9139; 0.8592 0.9404 0.9130"}}, "run_times": ["one phase's search with PET-MAD, and its r²SCAN+rVV10 relaxations in our DFT code (96 atoms): 248 s on 4 vCPUs (AMD EPYC).", "one phase's search with PET-MAD, and its r²SCAN+rVV10 relaxations in our DFT code (96 atoms): 198 s on 8 vCPUs (AMD EPYC).", "r²SCAN+rVV10 relaxations and responses to fields and strains, for 1 phase, in our DFT code (96 atoms): 184 s on one H100.", "the phases relaxed again in r²SCAN, in our DFT code, with steps from PET-MAD (96 atoms): 117 s on 4 vCPUs (AMD EPYC).", "r²SCAN relaxations and responses to fields and strains, for 1 phase, in our DFT code (96 atoms): 116 s on one H200.", "the phases relaxed again in PBEsol, in our DFT code, with steps from PET-MAD (96 atoms): 76 s on 4 vCPUs (AMD EPYC).", "PBEsol relaxations and responses to fields and strains, for 1 phase, in our DFT code (96 atoms): 111 s on one H100.", "the phases relaxed again in LDA, in our DFT code, with steps from PET-MAD (96 atoms): 103 s on 4 vCPUs (AMD EPYC).", "LDA relaxations and responses to fields and strains, for 1 phase, in our DFT code (96 atoms): 101 s on one H100.", "HSE06 relaxations and responses to fields and strains, for 1 phase, in our DFT code (96 atoms): 349 s on one H200."]}